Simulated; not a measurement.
{"formula": "Na2Ti2As2O", "space_group": "I4/mmm", "property": "cell", "units": {"volume": "Å³ per atom", "a": "Å", "c": "Å"}, "notes": ["A calculated cell leaves out zero-point and thermal expansion, unless its method names them.", "The starting structure is a calculated one from the Materials Project, with 7 atoms in the primitive cell.", "Each ground state has the lowest of a few collinear magnetic orders, which needn't be the real crystal's.", "A method without structure_from relaxed the crystal itself. Its time sums all of its runs on this crystal, with any search of magnetic orders. A method with structure_from starts from that ground state, whose runs its time leaves out, and so does one with relaxed_again_from, which then relaxes the crystal by its own method. Runs on elements and free atoms, which many crystals share, are mostly left out too. Machines differ, so like runs' times can differ severalfold. K-points are counted before symmetry."], "notes_on_several_methods": [{"methods": ["BLYP", "PBE", "PBEsol", "revPBE", "optB86b-vdW", "PBE+D3", "rev-vdW-DF2", "revPBE+D3", "rVV10", "vdW-DF-cx", "vdW-DF2", "vdW-DF3-opt2"], "note": "The ground state's runs didn't search the filling of the open d or f shell, so a state of lower energy, perhaps with a gap, may have been missed."}], "calculated": {"the local density approximation": [{"method": "LDA", "program": "our DFT code", "values": {"volume": 16.9, "a": 3.979, "c": 14.948}, "magnetic_order": "none", "vCPU_hours": 0.31, "longest_run": "Our DFT code, LDA single point (14 atoms, 288 k-points, spin-polarised, light settings): 28 s on 16 vCPUs (Intel Xeon)"}], "GGAs": [{"method": "AM05", "program": "VASP 6.6.1", "values": {"volume": 17.7, "a": 4.024, "c": 15.305}, "magnetic_order": "none"}, {"method": "BLYP", "program": "our DFT code", "values": {"volume": 18.88, "a": 4.122, "c": 15.556}, "magnetic_order": "antiferromagnetic", "vCPU_hours": 1.5, "longest_run": "Our DFT code, BLYP single point with band energies (28 atoms, 200 k-points, bands at 108 k-points, spin-polarised): 96 s on 16 vCPUs (Intel Xeon)"}, {"method": "PBE", "program": "our DFT code", "values": {"volume": 18.25, "a": 4.073, "c": 15.405}, "magnetic_order": "antiferromagnetic", "vCPU_hours": 1.4, "longest_run": "Our DFT code, PBE single point with band energies (14 atoms, 400 k-points, bands at 239 k-points, spin-polarised): 73 s on 16 vCPUs (Intel Xeon)"}, {"method": "PBEsol", "program": "our DFT code", "values": {"volume": 17.6, "a": 4.021, "c": 15.238}, "magnetic_order": "antiferromagnetic, undecided", "vCPU_hours": 0.78, "longest_run": "Our DFT code, PBEsol relaxation (14 atoms, 400 k-points, spin-polarised, 5 steps): 41 s on 16 vCPUs (AMD EPYC)"}, {"method": "revPBE", "program": "our DFT code", "values": {"volume": 18.77, "a": 4.105, "c": 15.592}, "magnetic_order": "antiferromagnetic", "vCPU_hours": 1.3, "longest_run": "Our DFT code, revPBE single point with band energies (28 atoms, 200 k-points, bands at 108 k-points, spin-polarised): 66 s on 16 vCPUs (AMD EPYC)"}, {"method": "RPBE", "program": "our DFT code", "values": {"volume": 18.89, "a": 4.115, "c": 15.618}, "magnetic_order": "antiferromagnetic", "vCPU_hours": 1.5, "longest_run": "Our DFT code, RPBE single point with band energies (28 atoms, 200 k-points, bands at 108 k-points, spin-polarised): 1.8 min on 16 vCPUs (Intel Xeon)"}], "GGAs with dispersion forces": [{"method": "BEEF-vdW", "program": "VASP 6.6.1", "values": {"volume": 18.38, "a": 4.094, "c": 15.35}, "magnetic_order": "antiferromagnetic"}, {"method": "optB86b-vdW", "program": "VASP 6.6.1", "values": {"volume": 17.76, "a": 4.044, "c": 15.201}, "magnetic_order": "ferromagnetic, undecided"}, {"method": "optB88-vdW", "program": "VASP 6.6.1", "values": {"volume": 17.91, "a": 4.057, "c": 15.232}, "magnetic_order": "none"}, {"method": "PBE+D3", "program": "our DFT code", "values": {"volume": 17.33, "a": 4.027, "c": 14.962}, "magnetic_order": "antiferromagnetic", "vCPU_hours": 1.2, "longest_run": "Our DFT code, PBE+D3 single point with band energies (14 atoms, 400 k-points, bands at 239 k-points, spin-polarised): 93 s on 16 vCPUs (Intel Xeon)"}, {"method": "rev-vdW-DF2", "program": "VASP 6.6.1", "values": {"volume": 17.81, "a": 4.046, "c": 15.23}, "magnetic_order": "ferromagnetic, undecided"}, {"method": "revPBE+D3", "program": "our DFT code", "values": {"volume": 17.01, "a": 4.014, "c": 14.783}, "magnetic_order": "antiferromagnetic", "vCPU_hours": 1.5, "longest_run": "Our DFT code, revPBE+D3 relaxation (28 atoms, 100 k-points, spin-polarised, 4 steps): 94 s on 16 vCPUs (Intel Xeon)"}, {"method": "rVV10", "program": "VASP 6.6.1", "values": {"volume": 18.24, "a": 4.085, "c": 15.308}, "magnetic_order": "ferromagnetic, undecided"}, {"method": "vdW-DF-cx", "program": "VASP 6.6.1", "values": {"volume": 17.75, "a": 4.034, "c": 15.275}, "magnetic_order": "ferromagnetic, undecided"}, {"method": "vdW-DF2", "program": "VASP 6.6.1", "values": {"volume": 19.07, "a": 4.153, "c": 15.477}, "magnetic_order": "antiferromagnetic"}, {"method": "vdW-DF3-opt2", "program": "VASP 6.6.1", "values": {"volume": 17.7, "a": 4.04, "c": 15.182}, "magnetic_order": "ferromagnetic, undecided"}], "meta-GGAs": [{"method": "LAK", "program": "VASP 6.6.1", "values": {"volume": 18.24, "a": 4.101, "c": 15.182}, "magnetic_order": "antiferromagnetic"}, {"method": "MS2", "program": "VASP 6.6.1", "values": {"volume": 17.81, "a": 4.055, "c": 15.167}, "magnetic_order": "antiferromagnetic"}, {"method": "r²SCAN", "program": "our DFT code", "values": {"volume": 17.96, "a": 4.065, "c": 15.218}, "magnetic_order": "antiferromagnetic", "vCPU_hours": 1.9, "H100_GPU_hours": 0.0011, "longest_run": "Our DFT code, r²SCAN relaxation (28 atoms, 100 k-points, spin-polarised, 5 steps): 1.7 min on 16 vCPUs (Intel Xeon)"}, {"method": "r²SCAN", "program": "VASP 6.6.1", "values": {"volume": 17.9, "a": 4.063, "c": 15.18}, "magnetic_order": "antiferromagnetic"}, {"method": "r²SCAN+D3", "program": "our DFT code", "values": {"volume": 17.53, "a": 4.045, "c": 15.002}, "magnetic_order": "antiferromagnetic", "vCPU_hours": 1.9, "longest_run": "Our DFT code, r²SCAN+D3 single point with band energies (28 atoms, 100 k-points, bands at 53 k-points, spin-polarised): 83 s on 16 vCPUs (Intel Xeon)"}, {"method": "r²SCAN+D4", "program": "our DFT code", "values": {"volume": 17.81, "a": 4.057, "c": 15.148}, "magnetic_order": "antiferromagnetic", "vCPU_hours": 1.6, "longest_run": "Our DFT code, r²SCAN+D4 single point with band energies (28 atoms, 100 k-points, bands at 53 k-points, spin-polarised): 86 s on 16 vCPUs (Intel Xeon)"}, {"method": "r²SCAN+rVV10", "program": "our DFT code", "values": {"volume": 17.76, "a": 4.055, "c": 15.121}, "magnetic_order": "antiferromagnetic", "vCPU_hours": 1.5, "longest_run": "Our DFT code, r²SCAN+rVV10 single point with band energies (28 atoms, 100 k-points, bands at 108 k-points, spin-polarised): 87 s on 16 vCPUs (Intel Xeon)"}, {"method": "SCAN", "program": "VASP 6.6.1", "values": {"volume": 17.77, "a": 4.053, "c": 15.138}, "magnetic_order": "antiferromagnetic"}], "hybrid functionals": [{"method": "B3LYP", "program": "our DFT code", "values": {"volume": 18.45, "a": 4.097, "c": 15.383}, "magnetic_order": "antiferromagnetic, undecided", "vCPU_hours": 19, "H100_GPU_hours": 0.0011, "longest_run": "Our DFT code, B3LYP single point (28 atoms, 18 k-points, spin-polarised): 16 min on 32 vCPUs (Intel Xeon)"}, {"method": "HSE06", "program": "our DFT code", "values": {"volume": 17.95, "a": 4.057, "c": 15.267}, "magnetic_order": "antiferromagnetic, undecided", "vCPU_hours": 17, "H100_GPU_hours": 0.0011, "longest_run": "Our DFT code, PBEsol+U search for the lowest filling of the orbitals (28 atoms, 9 k-points, spin-polarised, light settings): 12 min on 4 vCPUs (Intel Xeon)"}, {"method": "HSE06+D3", "program": "our DFT code", "values": {"volume": 16.82, "a": 4, "c": 14.718}, "magnetic_order": "antiferromagnetic, undecided", "vCPU_hours": 41, "longest_run": "Our DFT code, HSE06 single point with band energies (28 atoms, 18 k-points, bands at 9 k-points, spin-polarised): 21 min on 16 vCPUs (Intel Xeon)"}, {"method": "HSEsol", "program": "our DFT code", "values": {"volume": 17.51, "a": 4.022, "c": 15.155}, "magnetic_order": "antiferromagnetic, undecided", "vCPU_hours": 65, "H100_GPU_hours": 0.0011, "longest_run": "Our DFT code, HSEsol single point with band energies (28 atoms, 18 k-points, bands at 10 k-points, spin-polarised): 29 min on 32 vCPUs (Intel Xeon)"}, {"method": "PBE0", "program": "our DFT code", "values": {"volume": 17.95, "a": 4.058, "c": 15.261}, "magnetic_order": "antiferromagnetic, undecided", "vCPU_hours": 17, "H100_GPU_hours": 0.0011, "longest_run": "Our DFT code, PBEsol+U search for the lowest filling of the orbitals (28 atoms, 9 k-points, spin-polarised, light settings): 12 min on 4 vCPUs (Intel Xeon)"}, {"method": "r²SCAN0", "program": "our DFT code", "values": {"volume": 18.14, "a": 4.105, "c": 15.073}, "magnetic_order": "ferromagnetic, undecided", "vCPU_hours": 22, "H100_GPU_hours": 0.0011, "longest_run": "Our DFT code, r²SCAN0 relaxation (28 atoms, 18 k-points, spin-polarised, 5 steps): 22 min on 32 vCPUs (Intel Xeon)"}, {"method": "r²SCANh", "program": "our DFT code", "values": {"volume": 17.92, "a": 4.062, "c": 15.207}, "magnetic_order": "antiferromagnetic, undecided", "vCPU_hours": 22, "H100_GPU_hours": 0.0011, "longest_run": "Our DFT code, PBEsol+U search for the lowest filling of the orbitals (28 atoms, 9 k-points, spin-polarised, light settings): 13 min on 4 vCPUs (Intel Xeon)"}]}, "without_a_value": [{"methods": ["revTPSS in VASP"], "why": "It gave no result. It was stopped before it finished."}, {"methods": ["OFR2 in VASP"], "why": "Our set-up doesn't run it."}]}